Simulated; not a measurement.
{"material": "amorphous In₆₄Zn₃₁W₅ oxide", "family": "amorphous oxide semiconductors", "design": {"base": "In", "second": "W", "second_percent": 5, "third": "Zn", "third_percent": 31, "fourth": null, "fourth_percent": 0}, "nominal_atomic_percent": {"In": 26.45, "O": 58.68, "W": 2.07, "Zn": 12.81}, "method": "The learned potential PET-MAD-S 1.6 cooled 6 melts of about 98 atoms (starting temperature 3000 to 3200 K) at 66 to 71 K/ps, with its pressure corrected to DFT's, to 45% of their starting temperature, and then to 300 K in a few ps. r²SCAN+rVV10 then relaxed each glass's atoms and volume at 0 K. Springs kept the hot anions from pairing. So fast a quench leaves more disorder than a real glass has, and the composition may really crystallise or unmix. VASP then calculated the cells in r²SCAN+rVV10 at one k-point, without spin. A cell counts as relaxed if no force is over 0.15 eV/Å. A learned potential proposes how the ions follow a strain or a field, and directions in which it slides are pinned. That can leave one cell's modulus a fifth too high. The moduli are Voigt's averages, an upper bound. Neighbours are counted within 1.32 times the cation's usual distance to its three nearest anions, and their means are over the cations. The mean bond length averages each kind of bond's median. The formation energy is from the elements' crystals and molecules, whose runs had their own cutoff and k-meshes, with no correction. The electrons' responses are plain r²SCAN's. ε∞ is from our DFT code, by perturbation theory on a 3×3×3 mesh, with the cells as VASP had relaxed them. The ions' part of κ is VASP's, with Born charges from a finite field at one k-point. The spectrum is VASP's, of independent electrons on a 3×3×3 mesh, with the empty bands raised by HSE06's shift. Tauc's line is fitted where α is 30,000 to 200,000 per cm, and no gap is given where it ends well below the cells' lowest transitions. The index is at 633 nm, from our DFT code's ε∞, with that spectrum's dispersion.", "check_against_measurements": {"summary": "Against measurements on dense films and bulk glasses of oxides and oxynitrides, this method's mean error, and its root-mean-square error in a change, were: density 1% low and 5% (45 cases); Young's modulus 18% low and 21% (29 cases); index 1% high and 3% (34 cases); dielectric constant κ 3% low and 37% (76 cases); Tauc gap 13% low and 23% (31 cases, and 1 with no value). Over amorphous materials of all sorts, they were 1% high and 2% for 50 bond lengths, and 1% high and 13% for 53 coordination numbers. No formation energy or thermal conductivity was compared. Those cases had ε∞ from VASP's finite field at one k-point, so the index and κ with our DFT code's ε∞ haven't been compared with measurements.", "properties": {"density": {"bar": "met", "least_change_taken_as_resolved": "12%"}, "Young's modulus": {"bar": "missed, with an error in a change of 21% (23% among films), against a bar of 11% and 64% for predicting no change", "least_change_taken_as_resolved": "26%"}, "refractive index": {"bar": "missed, with an error in a change of 4.1% among films, against a bar of 3.5% and 19% for predicting no change", "least_change_taken_as_resolved": "7%"}, "dielectric constant κ": {"bar": "missed, with an error in a change of 37% (45% among films), against a bar of 15% and 90% for predicting no change", "least_change_taken_as_resolved": "57%"}, "mean bond length": {"bar": "missed, with an error in a change of 2.7% among films, against a bar of 2% and 22% for predicting no change", "least_change_taken_as_resolved": "4%"}, "mean coordination number": {"bar": "missed, with an error in a change of 13% (15% among films), against a bar of 10% and 69% for predicting no change", "least_change_taken_as_resolved": "17%"}}}, "density_g_per_cm3": {"mean": 6.661, "standard_error": 0.037, "cells": 6}, "youngs_modulus_gpa": {"mean": 101.507, "standard_error": 4.676, "cells": 6}, "refractive_index": {"mean": 2.196, "standard_error": 0.007, "cells": 4}, "static_dielectric_constant": {"mean": 16.018, "standard_error": 0.46, "cells": 4}, "mean_coordination": {"mean": 5.143, "standard_error": 0.041, "cells": 6}, "mean_bond_length_angstrom": {"mean": 2.101, "standard_error": 0.006, "cells": 6}, "formation_energy_ev_per_atom": {"mean": -1.759, "standard_error": 0.007, "cells": 6}, "reuss_lower_bound_on_youngs_modulus_gpa": 74.767, "neighbours": {"In": {"O": {"number": 5.532, "median_distance_angstrom": 2.158}}, "O": {"In": {"number": 2.494, "median_distance_angstrom": 2.158}, "W": {"number": 0.185, "median_distance_angstrom": 1.876}, "Zn": {"number": 0.948, "median_distance_angstrom": 1.993}}, "W": {"O": {"number": 5.333, "median_distance_angstrom": 1.876}}, "Zn": {"O": {"number": 4.316, "median_distance_angstrom": 1.993}}}, "notes_on_the_results": {"remarks": ["HSE06's highest filled and lowest empty levels at Γ, which may be a defect's, lie 2.20, 2.23, 2.16, 2.35 eV apart in the cells. It puts the six levels on each side of the gap 1.12 eV further apart, on average, than r²SCAN does.", "No Tauc gap is given, since the fitted line ends below the cells' lowest transitions.", "The cells' own indices are 2.190, 2.178, 2.208, 2.209, and those cells' mean density is 6.641 g/cm³."]}, "run_times": ["r²SCAN response to a field in our DFT code, 4 runs (97 to 99 atoms): 28 to 36 s each on one H100."]}